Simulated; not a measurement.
{"formula": "NaDySeS", "space_group": "R3m", "property": "relaxed structure and formation energy", "method": {"name": "r²SCAN", "program": "our DFT code", "known_error": "On compounds of trivalent lanthanides with 4f in the core in our tests, it missed measured volumes by 1.5% and five formation enthalpies by 0.1 eV per atom on average. Its competing phases and elements may have used any of our builds. Put on one zero, their energies agreed within 0.13 meV per atom in nine of ten, but about one magnetic run in fifty ended in another state."}, "notes": ["A learned potential took the relaxation's first steps, and DFT finished it. No distortion of lower symmetry was looked for, except any that an order of spins or orbitals brings, so the crystal may be unstable against one.", "The hull is built from a list of measured and predicted phases of these elements, in the same method. Most of those were relaxed by a learned potential and then loosely by DFT, which in a few left the potential's cell as it was.", "Our list of phases has no other structure of this formula, so none was compared.", "Dy is calculated as trivalent, with its 4f electrons held in the core, so their moment and levels are left out. Its PAW file is pslibrary's, regenerated with an added f projector that was set by agreement with VASP.", "Holding 4f in the core leaves false steps in formation energy from one lanthanide to the next. The energy above the hull mostly cancels these steps. A frozen 4f shell overstates the lanthanides' contraction. In our r²SCAN tests against measured cells, insulators' volumes were typically 2% too large with Pr or Nd and 1 to 2% too small with Dy to Tm, against 0.5% too large with Y, La or Lu.", "The gap in r²SCAN is usually too narrow, but the 4f levels that are left out, above all Pr's and Tb's, can really lie inside a wide gap, and make the real one narrower still."], "values": {"formation_energy_eV_per_atom": -2.067, "energy_above_hull_meV_per_atom": 5, "band_gap_eV": 2.35, "gap_is_direct": false, "least_direct_gap_eV": 3.2, "density_g_per_cm3": 5.13, "volume_Å3_per_atom": 23.99, "magnetic_order_without_4f_moments": "none", "dimensions_of_bonding": 3, "is_polar": true, "nearest_neighbours_Å": {"Dy–S": 2.76, "Dy–Se": 2.85, "Na–S": 2.95}, "neighbours": {"Na": "3 S at 2.95 Å and 3 Se at 2.99 Å [NaS₃Se₃ octahedron, angles 85 to 94°]", "Dy": "3 S at 2.76 Å and 3 Se at 2.85 Å [DyS₃Se₃ octahedron, angles 88 to 94°]", "Se": "3 Dy at 2.85 Å and 3 Na at 2.99 Å", "S": "3 Dy at 2.76 Å and 3 Na at 2.95 Å"}, "lowest_mixture_of_other_formulas": [{"formula": "NaDyS2", "space_group": "R-3m", "share_of_atoms": 0.5, "formation_energy_eV_per_atom": -2.148, "structure_is_from": "the Materials Project"}, {"formula": "NaDySe2", "space_group": "R-3m", "share_of_atoms": 0.5, "formation_energy_eV_per_atom": -1.996, "structure_is_from": "the Materials Project"}], "energy_above_that_mixture_meV_per_atom": 5}, "structure": {"cell": {"a": 4.044, "c": 20.324}, "sites": [["Na", "3a", 0, 0, 0], ["Dy", "3a", 0, 0, 0.4942], ["Se", "3a", 0, 0, 0.2416], ["S", "3a", 0, 0, 0.7554]], "relaxed_in": "r²SCAN", "before_relaxation": {"source": "a calculated one from the Alexandria database", "space_group": "R3m", "cell": {"a": 4.063, "c": 20.536}, "sites": [["Na", "3a", 0, 0, 0], ["Dy", "3a", 0, 0, 0.4939], ["Se", "3a", 0, 0, 0.2412], ["S", "3a", 0, 0, 0.756]]}}, "notes_on_the_results": {"notes": ["Through its 3 Se and 3 S, Na shares edges with 6 Na and 6 Dy, and corners with 6 Dy. Through its 3 Se and 3 S, Dy shares edges with 6 Na and 6 Dy, and corners with 6 Na.", "The formation energy is relative to bcc Na, hcp Dy (taken without spin, though weak 5d moments would lower that metal by about 20 meV per atom in r²SCAN with 4f frozen), trigonal Se and orthorhombic S₈.", "No moments survive from a start with parallel spins.", "The band gap is indirect, from Γ to the zone-boundary point k = (0, 0.5, 1). The least direct gap lies at the zone-boundary point k = (0, 0.5, 1). Here k is in the reciprocal axes of the conventional cell."]}, "run_times": {"relaxation_and_ground_state": ["The learned potential PET-OMat, first guess at the structure, which DFT may not use (4 atoms): 11 s on 4 vCPUs (Intel Xeon).", "Our DFT code, r²SCAN single point, 2 runs (4 atoms): 16 s (108 k-points, spin-polarised) and 17 s (500 k-points) on 4 vCPUs (Intel Xeon).", "Our DFT code, r²SCAN relaxation (4 atoms, 108 k-points, 6 steps): 16 s on 4 vCPUs (Intel Xeon).", "Our DFT code, r²SCAN single point with band energies, 2 runs (4 atoms, 108 k-points): 10 s (bands at 8 k-points) and 15 s (bands at 68 k-points) on 4 vCPUs (Intel Xeon).", "Together these used 5.7 vCPU-minutes."]}}